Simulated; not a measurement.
{"material": "amorphous Sr₀.₇Nb₀.₃O₁.₄₅ on GaN", "family": "amorphous insulators on GaN and silicon carbide", "design": {"channel": "GaN", "host": "Sr", "guest": "Nb", "share": 0.3, "nitrogen": 0}, "what": "one periodic stack of amorphous Sr₀.₇Nb₀.₃O₁.₄₅ and GaN(0001), with two interfaces", "formula": "Ga120Nb12Sr28H18N120O67", "method": "Quenched from the melt with the learned potential PET-MAD, and partly relaxed in r²SCAN with the channel's inner planes held. The barriers use this stack's line-up, HSE06 edges for the channel, and dielectric-dependent PBE0 edges for the vibrating glass. The channel is two mirrored halves, whose backs are capped with hydrogen and face each other across a gap.", "check_against_measurements": {"summary": "Barriers for holes were compared with 18 photoemission values from three groups, mostly of simple oxides on GaN. A change of insulator within one group's values was 0.63 eV off, against 1.03 eV for predicting no change, but among the metal oxides alone it was hardly better than predicting no change. Barriers for electrons failed the same check (1.6 eV off, no better than no change), and oxynitrides, the interface's own dipole and the other properties are unchecked.", "properties": {"barrier for holes": {"bar": "missed, with an error in a change of 0.63 eV, where 0.5 was allowed and predicting no change gives 1.03", "least_change_taken_as_resolved": "0.65 eV"}}, "failed": {"barrier for electrons": "an error in a change of 1.63 eV, against a bar of 0.50 and 1.60 for predicting no change"}}, "known_limit": "Against 12 measured cases on GaN and SiC, ten of this method's conduction edges were within about 0.8 eV, as often high as low. MgO's was about 3 eV too low, and that of an oxide of Al and Ti 1.5 eV too high. So a change in the barrier for electrons between insulators was no better than predicting none.", "caveats": ["By our own rule, a cell is partly crystallised if its cations' strongest Bragg peak is over half a perfect crystal's. Glassy ones have 0.15 to 0.4 of it, and some lie between.", "The hybrid's gaps of these glasses can miss those of real films by about 2 eV either way. Silica's is 9.9 eV against a measured 8.9 (Afanas'ev and Stesmans, 2000), and MgO's barriers on GaN are 2.3 eV for holes and 0.1 for electrons, against a measured 1.2 and 2.8 (Supardan and colleagues, 2019)."], "quench_ps": 13.8, "partly_crystallised": false, "strongest_bragg_peak_of_the_cations": 0.27, "barriers_ev": {"electrons": 1.296, "holes": 1.019}, "r2scan_gap_at_one_k_point_ev": 1.356, "largest_force_left_ev_angstrom": 0.36, "structure_from_learned_potential": {"lattice_angstrom": [[9.567, 5.524, 0.0], [-9.567, 5.524, 0.0], [0.0, 0.0, 50.61]], "sites_fractional": [["Ga", 0.988, 0.4819, 0.5529], ["Ga", 0.1549, 0.8233, 0.557], ["Ga", 0.9966, 0.0003, 0.5483], ["Ga", 0.172, 0.334, 0.5539], ["Ga", 0.3308, 0.6664, 0.5584], ["Ga", 0.3309, 0.1669, 0.5555], ["Ga", 0.4998, 0.5088, 0.5528], ["Ga", 0.6757, 0.8406, 0.5581], ["Ga", 0.5028, 0.9983, 0.5578], ["Ga", 0.667, 0.3348, 0.5494], ["Ga", 0.8251, 0.6619, 0.556], ["Ga", 0.8451, 0.1914, 0.5542], ["N", 0.1578, 0.6588, 0.5433], ["N", 0.3307, 0.9963, 0.5444], ["N", 0.1672, 0.1649, 0.5409], ["N", 0.3321, 0.5029, 0.5415], ["N", 0.5021, 0.8329, 0.5439], ["N", 0.4987, 0.3349, 0.5424], ["N", 0.6693, 0.6734, 0.5415], ["N", 0.8356, 0.0142, 0.5426], ["N", 0.666, 0.1668, 0.542], ["N", 0.8324, 0.5012, 0.5407], ["N", 0.9912, 0.8294, 0.5421], ["N", 0.0128, 0.3351, 0.5385], ["Ga", 0.1667, 0.6656, 0.5043], ["Ga", 0.3333, 0.9988, 0.5047], ["Ga", 0.1679, 0.168, 0.5023], ["Ga", 0.3325, 0.5014, 0.5033], ["Ga", 0.5, 0.8324, 0.5049], ["Ga", 0.4987, 0.3336, 0.5028], ["Ga", 0.6677, 0.6687, 0.5034], ["Ga", 0.8312, 0.0011, 0.5031], ["Ga", 0.6657, 0.1645, 0.5029], ["Ga", 0.8346, 0.5016, 0.5022], ["Ga", 0.9993, 0.831, 0.5029], ["Ga", 0.0017, 0.3333, 0.5015], ["N", 0.0, 0.5, 0.4904], ["N", 0.1667, 0.8333, 0.4904], ["N", 0.0, 0.0, 0.4904], ["N", 0.1667, 0.3333, 0.4904], ["N", 0.3333, 0.6667, 0.4904], ["N", 0.3333, 0.1667, 0.4904], ["N", 0.5, 0.5, 0.4904], ["N", 0.6667, 0.8333, 0.4904], ["N", 0.5, 0.0, 0.4904], ["N", 0.6667, 0.3333, 0.4904], ["N", 0.8333, 0.6667, 0.4904], ["N", 0.8333, 0.1667, 0.4904], ["Ga", 0.0, 0.5, 0.4518], ["Ga", 0.1667, 0.8333, 0.4518], ["Ga", 0.0, 0.0, 0.4518], ["Ga", 0.1667, 0.3333, 0.4518], ["Ga", 0.3333, 0.6667, 0.4518], ["Ga", 0.3333, 0.1667, 0.4518], ["Ga", 0.5, 0.5, 0.4518], ["Ga", 0.6667, 0.8333, 0.4518], ["Ga", 0.5, 0.0, 0.4518], ["Ga", 0.6667, 0.3333, 0.4518], ["Ga", 0.8333, 0.6667, 0.4518], ["Ga", 0.8333, 0.1667, 0.4518], ["N", 0.1667, 0.6667, 0.4391], ["N", 0.3333, 1.0, 0.4391], ["N", 0.1667, 0.1667, 0.4391], ["N", 0.3333, 0.5, 0.4391], ["N", 0.5, 0.8333, 0.4391], ["N", 0.5, 0.3333, 0.4391], ["N", 0.6667, 0.6667, 0.4391], ["N", 0.8333, 1.0, 0.4391], ["N", 0.6667, 0.1667, 0.4391], ["N", 0.8333, 0.5, 0.4391], ["N", 0.0, 0.8333, 0.4391], ["N", 1.0, 0.3333, 0.4391], ["Ga", 0.1667, 0.6667, 0.4004], ["Ga", 0.3333, 1.0, 0.4004], ["Ga", 0.1667, 0.1667, 0.4004], ["Ga", 0.3333, 0.5, 0.4004], ["Ga", 0.5, 0.8333, 0.4004], ["Ga", 0.5, 0.3333, 0.4004], ["Ga", 0.6667, 0.6667, 0.4004], ["Ga", 0.8333, 1.0, 0.4004], ["Ga", 0.6667, 0.1667, 0.4004], ["Ga", 0.8333, 0.5, 0.4004], ["Ga", 0.0, 0.8333, 0.4004], ["Ga", 1.0, 0.3333, 0.4004], ["N", 0.0, 0.5, 0.3878], ["N", 0.1667, 0.8333, 0.3878], ["N", 0.0, 0.0, 0.3878], ["N", 0.1667, 0.3333, 0.3878], ["N", 0.3333, 0.6667, 0.3878], ["N", 0.3333, 0.1667, 0.3878], ["N", 0.5, 0.5, 0.3878], ["N", 0.6667, 0.8333, 0.3878], ["N", 0.5, 0.0, 0.3878], ["N", 0.6667, 0.3333, 0.3878], ["N", 0.8333, 0.6667, 0.3878], ["N", 0.8333, 0.1667, 0.3878], ["Ga", 0.0, 0.5, 0.3491], ["Ga", 0.1667, 0.8333, 0.3491], ["Ga", 0.0, 0.0, 0.3491], ["Ga", 0.1667, 0.3333, 0.3491], ["Ga", 0.3333, 0.6667, 0.3491], ["Ga", 0.3333, 0.1667, 0.3491], ["Ga", 0.5, 0.5, 0.3491], ["Ga", 0.6667, 0.8333, 0.3491], ["Ga", 0.5, 0.0, 0.3491], ["Ga", 0.6667, 0.3333, 0.3491], ["Ga", 0.8333, 0.6667, 0.3491], ["Ga", 0.8333, 0.1667, 0.3491], ["N", 0.1667, 0.6667, 0.3365], ["N", 0.3333, 1.0, 0.3365], ["N", 0.1667, 0.1667, 0.3365], ["N", 0.3333, 0.5, 0.3365], ["N", 0.5, 0.8333, 0.3365], ["N", 0.5, 0.3333, 0.3365], ["N", 0.6667, 0.6667, 0.3365], ["N", 0.8333, 1.0, 0.3365], ["N", 0.6667, 0.1667, 0.3365], ["N", 0.8333, 0.5, 0.3365], ["N", 0.0, 0.8333, 0.3365], ["N", 1.0, 0.3333, 0.3365], ["H", 0.3333, 1.0, 0.3163], ["H", 0.1667, 0.1667, 0.3163], ["H", 0.3333, 0.5, 0.3163], ["H", 0.5, 0.8333, 0.3163], ["H", 0.6667, 0.6667, 0.3163], ["H", 0.6667, 0.1667, 0.3163], ["H", 0.8333, 0.5, 0.3163], ["H", 0.0, 0.8333, 0.3163], ["H", 1.0, 0.3333, 0.3163], ["Ga", 0.0009, 0.4993, 0.9981], ["Ga", 0.1967, 0.8446, 0.9989], ["Ga", 0.0044, 0.0057, 0.9995], ["Ga", 0.174, 0.337, 0.9963], ["Ga", 0.3431, 0.6737, 0.9968], ["Ga", 0.3291, 0.1672, 0.0005], ["Ga", 0.5033, 0.5086, 0.0023], ["Ga", 0.6767, 0.8418, 0.0025], ["Ga", 0.486, 0.9921, 0.0009], ["Ga", 0.6626, 0.3348, 0.9999], ["Ga", 0.84, 0.6702, 0.0073], ["Ga", 0.8383, 0.1745, 0.9993], ["N", 0.1707, 0.6662, 0.0106], ["N", 0.3358, 0.012, 0.016], ["N", 0.1664, 0.1705, 0.0128], ["N", 0.3351, 0.5059, 0.0125], ["N", 0.5059, 0.8352, 0.0129], ["N", 0.4983, 0.3363, 0.0122], ["N", 0.676, 0.6749, 0.0149], ["N", 0.8409, 0.0093, 0.0129], ["N", 0.6618, 0.1644, 0.0109], ["N", 0.8332, 0.4987, 0.0129], ["N", 0.0133, 0.8373, 0.0104], ["N", 0.006, 0.3375, 0.012], ["Ga", 0.1676, 0.666, 0.0501], ["Ga", 0.3336, 0.0016, 0.0529], ["Ga", 0.1672, 0.1685, 0.0509], ["Ga", 0.3317, 0.5005, 0.0507], ["Ga", 0.4994, 0.8325, 0.0513], ["Ga", 0.4991, 0.3327, 0.0512], ["Ga", 0.6662, 0.6674, 0.053], ["Ga", 0.835, 0.0023, 0.0514], ["Ga", 0.6658, 0.1655, 0.0505], ["Ga", 0.8338, 0.4977, 0.052], ["Ga", 0.0049, 0.8368, 0.0512], ["Ga", 0.0021, 0.334, 0.0504], ["N", 0.0, 0.5, 0.064], ["N", 0.1667, 0.8333, 0.064], ["N", 0.0, 0.0, 0.064], ["N", 0.1667, 0.3333, 0.064], ["N", 0.3333, 0.6667, 0.064], ["N", 0.3333, 0.1667, 0.064], ["N", 0.5, 0.5, 0.064], ["N", 0.6667, 0.8333, 0.064], ["N", 0.5, 0.0, 0.064], ["N", 0.6667, 0.3333, 0.064], ["N", 0.8333, 0.6667, 0.064], ["N", 0.8333, 0.1667, 0.064], ["Ga", 0.0, 0.5, 0.1026], ["Ga", 0.1667, 0.8333, 0.1026], ["Ga", 0.0, 0.0, 0.1026], ["Ga", 0.1667, 0.3333, 0.1026], ["Ga", 0.3333, 0.6667, 0.1026], ["Ga", 0.3333, 0.1667, 0.1026], ["Ga", 0.5, 0.5, 0.1026], ["Ga", 0.6667, 0.8333, 0.1026], ["Ga", 0.5, 0.0, 0.1026], ["Ga", 0.6667, 0.3333, 0.1026], ["Ga", 0.8333, 0.6667, 0.1026], ["Ga", 0.8333, 0.1667, 0.1026], ["N", 0.1667, 0.6667, 0.1153], ["N", 0.3333, 1.0, 0.1153], ["N", 0.1667, 0.1667, 0.1153], ["N", 0.3333, 0.5, 0.1153], ["N", 0.5, 0.8333, 0.1153], ["N", 0.5, 0.3333, 0.1153], ["N", 0.6667, 0.6667, 0.1153], ["N", 0.8333, 1.0, 0.1153], ["N", 0.6667, 0.1667, 0.1153], ["N", 0.8333, 0.5, 0.1153], ["N", 0.0, 0.8333, 0.1153], ["N", 1.0, 0.3333, 0.1153], ["Ga", 0.1667, 0.6667, 0.154], ["Ga", 0.3333, 1.0, 0.154], ["Ga", 0.1667, 0.1667, 0.154], ["Ga", 0.3333, 0.5, 0.154], ["Ga", 0.5, 0.8333, 0.154], ["Ga", 0.5, 0.3333, 0.154], ["Ga", 0.6667, 0.6667, 0.154], ["Ga", 0.8333, 1.0, 0.154], ["Ga", 0.6667, 0.1667, 0.154], ["Ga", 0.8333, 0.5, 0.154], ["Ga", 0.0, 0.8333, 0.154], ["Ga", 1.0, 0.3333, 0.154], ["N", 0.0, 0.5, 0.1666], ["N", 0.1667, 0.8333, 0.1666], ["N", 0.0, 0.0, 0.1666], ["N", 0.1667, 0.3333, 0.1666], ["N", 0.3333, 0.6667, 0.1666], ["N", 0.3333, 0.1667, 0.1666], ["N", 0.5, 0.5, 0.1666], ["N", 0.6667, 0.8333, 0.1666], ["N", 0.5, 0.0, 0.1666], ["N", 0.6667, 0.3333, 0.1666], ["N", 0.8333, 0.6667, 0.1666], ["N", 0.8333, 0.1667, 0.1666], ["Ga", 0.0, 0.5, 0.2053], ["Ga", 0.1667, 0.8333, 0.2053], ["Ga", 0.0, 0.0, 0.2053], ["Ga", 0.1667, 0.3333, 0.2053], ["Ga", 0.3333, 0.6667, 0.2053], ["Ga", 0.3333, 0.1667, 0.2053], ["Ga", 0.5, 0.5, 0.2053], ["Ga", 0.6667, 0.8333, 0.2053], ["Ga", 0.5, 0.0, 0.2053], ["Ga", 0.6667, 0.3333, 0.2053], ["Ga", 0.8333, 0.6667, 0.2053], ["Ga", 0.8333, 0.1667, 0.2053], ["N", 0.1667, 0.6667, 0.2179], ["N", 0.3333, 1.0, 0.2179], ["N", 0.1667, 0.1667, 0.2179], ["N", 0.3333, 0.5, 0.2179], ["N", 0.5, 0.8333, 0.2179], ["N", 0.5, 0.3333, 0.2179], ["N", 0.6667, 0.6667, 0.2179], ["N", 0.8333, 1.0, 0.2179], ["N", 0.6667, 0.1667, 0.2179], ["N", 0.8333, 0.5, 0.2179], ["N", 0.0, 0.8333, 0.2179], ["N", 1.0, 0.3333, 0.2179], ["H", 0.3333, 1.0, 0.2381], ["H", 0.1667, 0.1667, 0.2381], ["H", 0.3333, 0.5, 0.2381], ["H", 0.5, 0.8333, 0.2381], ["H", 0.6667, 0.6667, 0.2381], ["H", 0.6667, 0.1667, 0.2381], ["H", 0.8333, 0.5, 0.2381], ["H", 0.0, 0.8333, 0.2381], ["H", 1.0, 0.3333, 0.2381], ["Nb", 0.8455, 0.7626, 0.699], ["Sr", 0.6493, 0.856, 0.8199], ["O", 0.672, 0.1637, 0.9235], ["O", 0.3169, 0.6685, 0.5939], ["O", 0.3032, 0.1291, 0.9644], ["Nb", 0.61, 0.4958, 0.6119], ["O", 0.0882, 0.3184, 0.7392], ["O", 0.0003, 0.9999, 0.9632], ["O", 0.0264, 0.0499, 0.9108], ["Sr", 0.5353, 0.8252, 0.6175], ["O", 0.3121, 0.429, 0.904], ["O", 0.9108, 0.7572, 0.8752], ["O", 0.3592, 0.313, 0.6905], ["Sr", 0.4021, 0.9256, 0.9273], ["Sr", 0.9525, 0.6935, 0.6277], ["O", 0.7793, 0.5908, 0.5902], ["O", 0.7364, 0.5653, 0.7007], ["O", 0.8421, 0.2037, 0.9633], ["O", 0.9962, 0.3352, 0.8255], ["Sr", 0.4449, 0.362, 0.9391], ["O", 0.4855, 0.5311, 0.7376], ["O", 0.3335, 0.5876, 0.7765], ["O", 0.3073, 0.1838, 0.5909], ["Sr", 0.9099, 0.0188, 0.6507], ["O", 0.7683, 0.471, 0.8516], ["O", 0.2082, 0.3415, 0.9615], ["O", 0.1673, 0.2157, 0.8603], ["O", 0.7998, 0.0953, 0.7905], ["Sr", 0.8539, 0.437, 0.6839], ["Nb", 0.2694, 0.7621, 0.8654], ["Sr", 0.1183, 0.5739, 0.8037], ["Sr", 0.0465, 0.0651, 0.7421], ["O", 0.2805, 0.7041, 0.8994], ["Sr", 0.8864, 0.6805, 0.919], ["O", 0.8894, 0.3398, 0.581], ["Sr", 0.3494, 0.9534, 0.7487], ["O", 0.9412, 0.4829, 0.7667], ["O", 0.159, 0.3173, 0.5902], ["Nb", 0.2617, 0.7408, 0.677], ["O", 0.8839, 0.0174, 0.8376], ["Nb", 0.1624, 0.2474, 0.8949], ["O", 0.5002, 0.5316, 0.5884], ["Nb", 0.2393, 0.2617, 0.6196], ["O", 0.0191, 0.0724, 0.6952], ["O", 0.427, 0.7767, 0.8479], ["Nb", 0.9536, 0.16, 0.8127], ["O", 0.7277, 0.8669, 0.5924], ["Nb", 0.1488, 0.0388, 0.9387], ["O", 0.7076, 0.0451, 0.6504], ["Sr", 0.1527, 0.5752, 0.7413], ["Sr", 0.8426, 0.2556, 0.7517], ["O", 0.0964, 0.1594, 0.7933], ["O", 0.1696, 0.7649, 0.7694], ["O", 0.3226, 0.8947, 0.6998], ["O", 0.911, 0.4627, 0.6401], ["Nb", 0.5619, 0.7096, 0.9452], ["Sr", 0.5222, 0.327, 0.7211], ["Sr", 0.9227, 0.6889, 0.7713], ["Sr", 0.082, 0.9684, 0.8505], ["O", 0.2692, 0.9262, 0.8677], ["O", 0.6463, 0.6682, 0.846], ["Nb", 0.5017, 0.6829, 0.7566], ["Sr", 0.5136, 0.5549, 0.675], ["O", 0.7018, 0.8521, 0.9658], ["O", 0.1048, 0.2834, 0.6412], ["Sr", 0.7342, 0.2251, 0.6189], ["O", 0.1343, 0.8695, 0.9329], ["O", 0.4921, 0.8246, 0.7384], ["O", 0.4175, 0.7257, 0.6692], ["Sr", 0.2183, 0.0518, 0.6828], ["O", 0.866, 0.4521, 0.9144], ["O", 0.9704, 0.4875, 0.9626], ["O", 0.018, 0.289, 0.9024], ["O", 0.381, 0.6677, 0.96], ["O", 0.6606, 0.3497, 0.9628], ["O", 0.5472, 0.5557, 0.9682], ["Sr", 0.163, 0.4955, 0.934], ["O", 0.2117, 0.7927, 0.6466], ["Sr", 0.1483, 0.3212, 0.6906], ["O", 0.6285, 0.6264, 0.9202], ["Sr", 0.6156, 0.9796, 0.6932], ["O", 0.3062, 0.1483, 0.7448], ["O", 0.4023, 0.408, 0.6336], ["Sr", 0.9231, 0.3941, 0.8684], ["O", 0.1243, 0.5709, 0.693], ["O", 0.9257, 0.7427, 0.8185], ["O", 0.6889, 0.6086, 0.6415], ["O", 0.7196, 0.8175, 0.6892], ["Nb", 0.7895, 0.3237, 0.9423], ["Sr", 0.1059, 0.4791, 0.6144], ["O", 0.9803, 0.8064, 0.6734], ["Sr", 0.8209, 0.0437, 0.9288], ["O", 0.1064, 0.6223, 0.8501], ["Sr", 0.3097, 0.9883, 0.6121], ["O", 0.3497, 0.8884, 0.9743], ["O", 0.6505, 0.7479, 0.7791], ["O", 0.9207, 0.8185, 0.7331], ["O", 0.1799, 0.0871, 0.6372], ["O", 0.689, 0.2256, 0.7141], ["O", 0.5265, 0.0184, 0.5936], ["Nb", 0.8058, 0.6491, 0.8466], ["O", 0.586, 0.3208, 0.6142], ["Sr", 0.2811, 0.3405, 0.766], ["Sr", 0.489, 0.6432, 0.8816], ["O", 0.5675, 0.8347, 0.9187], ["O", 0.1122, 0.8089, 0.5915], ["O", 0.2807, 0.1734, 0.9131]]}, "structure_after_r2scan": {"lattice_angstrom": [[9.567, 5.524, 0.0], [-9.567, 5.524, 0.0], [0.0, 0.0, 50.61]], "sites_fractional": [["Ga", 0.9862, 0.4796, 0.5531], ["Ga", 0.1513, 0.8185, 0.5559], ["Ga", 0.9961, 0.9998, 0.5483], ["Ga", 0.1697, 0.3299, 0.5538], ["Ga", 0.3259, 0.6629, 0.5575], ["Ga", 0.3292, 0.1626, 0.555], ["Ga", 0.498, 0.508, 0.5521], ["Ga", 0.6744, 0.841, 0.5577], ["Ga", 0.499, 0.9955, 0.5575], ["Ga", 0.6597, 0.3315, 0.5567], ["Ga", 0.8267, 0.662, 0.5546], ["Ga", 0.843, 0.1882, 0.5537], ["N", 0.1555, 0.6557, 0.5425], ["N", 0.3274, 0.9919, 0.5438], ["N", 0.1662, 0.163, 0.5407], ["N", 0.3294, 0.5001, 0.5415], ["N", 0.4993, 0.8301, 0.5437], ["N", 0.4952, 0.3338, 0.5424], ["N", 0.6683, 0.6733, 0.5413], ["N", 0.8347, 0.012, 0.5422], ["N", 0.6635, 0.1669, 0.5431], ["N", 0.8269, 0.4948, 0.542], ["N", 0.9912, 0.8299, 0.5415], ["N", 0.0114, 0.3331, 0.5384], ["Ga", 0.1659, 0.6648, 0.504], ["Ga", 0.333, 0.9983, 0.5045], ["Ga", 0.1681, 0.168, 0.5023], ["Ga", 0.3322, 0.5009, 0.5033], ["Ga", 0.4998, 0.8325, 0.5048], ["Ga", 0.4999, 0.3334, 0.5036], ["Ga", 0.6675, 0.6687, 0.5033], ["Ga", 0.8312, 0.0013, 0.503], ["Ga", 0.665, 0.1665, 0.504], ["Ga", 0.8319, 0.4988, 0.5034], ["Ga", 0.9992, 0.8313, 0.5027], ["Ga", 0.0018, 0.3335, 0.5015], ["N", 0.0, 0.5, 0.4904], ["N", 0.1667, 0.8333, 0.4904], ["N", 0.0, 0.0, 0.4904], ["N", 0.1667, 0.3333, 0.4904], ["N", 0.3333, 0.6667, 0.4904], ["N", 0.3333, 0.1667, 0.4904], ["N", 0.5, 0.5, 0.4904], ["N", 0.6667, 0.8333, 0.4904], ["N", 0.5, 0.0, 0.4904], ["N", 0.6667, 0.3333, 0.4904], ["N", 0.8333, 0.6667, 0.4904], ["N", 0.8333, 0.1667, 0.4904], ["Ga", 0.0, 0.5, 0.4518], ["Ga", 0.1667, 0.8333, 0.4518], ["Ga", 0.0, 0.0, 0.4518], ["Ga", 0.1667, 0.3333, 0.4518], ["Ga", 0.3333, 0.6667, 0.4518], ["Ga", 0.3333, 0.1667, 0.4518], ["Ga", 0.5, 0.5, 0.4518], ["Ga", 0.6667, 0.8333, 0.4518], ["Ga", 0.5, 0.0, 0.4518], ["Ga", 0.6667, 0.3333, 0.4518], ["Ga", 0.8333, 0.6667, 0.4518], ["Ga", 0.8333, 0.1667, 0.4518], ["N", 0.1667, 0.6667, 0.4391], ["N", 0.3333, 1.0, 0.4391], ["N", 0.1667, 0.1667, 0.4391], ["N", 0.3333, 0.5, 0.4391], ["N", 0.5, 0.8333, 0.4391], ["N", 0.5, 0.3333, 0.4391], ["N", 0.6667, 0.6667, 0.4391], ["N", 0.8333, 1.0, 0.4391], ["N", 0.6667, 0.1667, 0.4391], ["N", 0.8333, 0.5, 0.4391], ["N", 0.0, 0.8333, 0.4391], ["N", 1.0, 0.3333, 0.4391], ["Ga", 0.1667, 0.6667, 0.4004], ["Ga", 0.3333, 1.0, 0.4004], ["Ga", 0.1667, 0.1667, 0.4004], ["Ga", 0.3333, 0.5, 0.4004], ["Ga", 0.5, 0.8333, 0.4004], ["Ga", 0.5, 0.3333, 0.4004], ["Ga", 0.6667, 0.6667, 0.4004], ["Ga", 0.8333, 1.0, 0.4004], ["Ga", 0.6667, 0.1667, 0.4004], ["Ga", 0.8333, 0.5, 0.4004], ["Ga", 0.0, 0.8333, 0.4004], ["Ga", 1.0, 0.3333, 0.4004], ["N", 0.0, 0.5, 0.3878], ["N", 0.1667, 0.8333, 0.3878], ["N", 0.0, 0.0, 0.3878], ["N", 0.1667, 0.3333, 0.3878], ["N", 0.3333, 0.6667, 0.3878], ["N", 0.3333, 0.1667, 0.3878], ["N", 0.5, 0.5, 0.3878], ["N", 0.6667, 0.8333, 0.3878], ["N", 0.5, 0.0, 0.3878], ["N", 0.6667, 0.3333, 0.3878], ["N", 0.8333, 0.6667, 0.3878], ["N", 0.8333, 0.1667, 0.3878], ["Ga", 0.0, 0.5, 0.3491], ["Ga", 0.1667, 0.8333, 0.3491], ["Ga", 0.0, 0.0, 0.3491], ["Ga", 0.1667, 0.3333, 0.3491], ["Ga", 0.3333, 0.6667, 0.3491], ["Ga", 0.3333, 0.1667, 0.3491], ["Ga", 0.5, 0.5, 0.3491], ["Ga", 0.6667, 0.8333, 0.3491], ["Ga", 0.5, 0.0, 0.3491], ["Ga", 0.6667, 0.3333, 0.3491], ["Ga", 0.8333, 0.6667, 0.3491], ["Ga", 0.8333, 0.1667, 0.3491], ["N", 0.1667, 0.6667, 0.3365], ["N", 0.3333, 1.0, 0.3365], ["N", 0.1667, 0.1667, 0.3365], ["N", 0.3333, 0.5, 0.3365], ["N", 0.5, 0.8333, 0.3365], ["N", 0.5, 0.3333, 0.3365], ["N", 0.6667, 0.6667, 0.3365], ["N", 0.8333, 1.0, 0.3365], ["N", 0.6667, 0.1667, 0.3365], ["N", 0.8333, 0.5, 0.3365], ["N", 0.0, 0.8333, 0.3365], ["N", 1.0, 0.3333, 0.3365], ["H", 0.3333, 1.0, 0.3163], ["H", 0.1667, 0.1667, 0.3163], ["H", 0.3333, 0.5, 0.3163], ["H", 0.5, 0.8333, 0.3163], ["H", 0.6667, 0.6667, 0.3163], ["H", 0.6667, 0.1667, 0.3163], ["H", 0.8333, 0.5, 0.3163], ["H", 0.0, 0.8333, 0.3163], ["H", 1.0, 0.3333, 0.3163], ["Ga", 0.9975, 0.4965, 0.9973], ["Ga", 0.1948, 0.8411, 0.9988], ["Ga", 0.0032, 0.0032, 0.9992], ["Ga", 0.1741, 0.3354, 0.9966], ["Ga", 0.3417, 0.6729, 0.9961], ["Ga", 0.3258, 0.1616, 0.0005], ["Ga", 0.5016, 0.5051, 0.0027], ["Ga", 0.6752, 0.838, 0.0022], ["Ga", 0.4857, 0.9894, 0.0009], ["Ga", 0.6604, 0.332, 0.9998], ["Ga", 0.8384, 0.668, 0.0069], ["Ga", 0.8381, 0.1716, 0.9993], ["N", 0.1682, 0.6626, 0.0105], ["N", 0.3352, 0.008, 0.016], ["N", 0.1646, 0.1676, 0.0128], ["N", 0.3345, 0.5052, 0.0125], ["N", 0.5055, 0.8325, 0.0128], ["N", 0.4957, 0.3319, 0.0123], ["N", 0.6746, 0.6722, 0.0148], ["N", 0.8395, 0.0059, 0.0126], ["N", 0.6622, 0.1627, 0.0107], ["N", 0.8309, 0.4964, 0.0126], ["N", 0.012, 0.8352, 0.0103], ["N", 0.005, 0.3359, 0.0117], ["Ga", 0.1673, 0.6654, 0.0499], ["Ga", 0.3335, 0.0013, 0.0528], ["Ga", 0.1668, 0.1681, 0.0509], ["Ga", 0.3315, 0.5005, 0.0506], ["Ga", 0.4993, 0.832, 0.0512], ["Ga", 0.4987, 0.332, 0.0511], ["Ga", 0.6662, 0.6673, 0.0529], ["Ga", 0.8348, 0.0018, 0.0512], ["Ga", 0.6657, 0.1652, 0.0504], ["Ga", 0.8336, 0.4975, 0.0518], ["Ga", 0.0046, 0.8364, 0.0511], ["Ga", 0.0021, 0.334, 0.0502], ["N", 0.0, 0.5, 0.064], ["N", 0.1667, 0.8333, 0.064], ["N", 0.0, 0.0, 0.064], ["N", 0.1667, 0.3333, 0.064], ["N", 0.3333, 0.6667, 0.064], ["N", 0.3333, 0.1667, 0.064], ["N", 0.5, 0.5, 0.064], ["N", 0.6667, 0.8333, 0.064], ["N", 0.5, 0.0, 0.064], ["N", 0.6667, 0.3333, 0.064], ["N", 0.8333, 0.6667, 0.064], ["N", 0.8333, 0.1667, 0.064], ["Ga", 0.0, 0.5, 0.1026], ["Ga", 0.1667, 0.8333, 0.1026], ["Ga", 0.0, 0.0, 0.1026], ["Ga", 0.1667, 0.3333, 0.1026], ["Ga", 0.3333, 0.6667, 0.1026], ["Ga", 0.3333, 0.1667, 0.1026], ["Ga", 0.5, 0.5, 0.1026], ["Ga", 0.6667, 0.8333, 0.1026], ["Ga", 0.5, 0.0, 0.1026], ["Ga", 0.6667, 0.3333, 0.1026], ["Ga", 0.8333, 0.6667, 0.1026], ["Ga", 0.8333, 0.1667, 0.1026], ["N", 0.1667, 0.6667, 0.1153], ["N", 0.3333, 1.0, 0.1153], ["N", 0.1667, 0.1667, 0.1153], ["N", 0.3333, 0.5, 0.1153], ["N", 0.5, 0.8333, 0.1153], ["N", 0.5, 0.3333, 0.1153], ["N", 0.6667, 0.6667, 0.1153], ["N", 0.8333, 1.0, 0.1153], ["N", 0.6667, 0.1667, 0.1153], ["N", 0.8333, 0.5, 0.1153], ["N", 0.0, 0.8333, 0.1153], ["N", 1.0, 0.3333, 0.1153], ["Ga", 0.1667, 0.6667, 0.154], ["Ga", 0.3333, 1.0, 0.154], ["Ga", 0.1667, 0.1667, 0.154], ["Ga", 0.3333, 0.5, 0.154], ["Ga", 0.5, 0.8333, 0.154], ["Ga", 0.5, 0.3333, 0.154], ["Ga", 0.6667, 0.6667, 0.154], ["Ga", 0.8333, 1.0, 0.154], ["Ga", 0.6667, 0.1667, 0.154], ["Ga", 0.8333, 0.5, 0.154], ["Ga", 0.0, 0.8333, 0.154], ["Ga", 1.0, 0.3333, 0.154], ["N", 0.0, 0.5, 0.1666], ["N", 0.1667, 0.8333, 0.1666], ["N", 0.0, 0.0, 0.1666], ["N", 0.1667, 0.3333, 0.1666], ["N", 0.3333, 0.6667, 0.1666], ["N", 0.3333, 0.1667, 0.1666], ["N", 0.5, 0.5, 0.1666], ["N", 0.6667, 0.8333, 0.1666], ["N", 0.5, 0.0, 0.1666], ["N", 0.6667, 0.3333, 0.1666], ["N", 0.8333, 0.6667, 0.1666], ["N", 0.8333, 0.1667, 0.1666], ["Ga", 0.0, 0.5, 0.2053], ["Ga", 0.1667, 0.8333, 0.2053], ["Ga", 0.0, 0.0, 0.2053], ["Ga", 0.1667, 0.3333, 0.2053], ["Ga", 0.3333, 0.6667, 0.2053], ["Ga", 0.3333, 0.1667, 0.2053], ["Ga", 0.5, 0.5, 0.2053], ["Ga", 0.6667, 0.8333, 0.2053], ["Ga", 0.5, 0.0, 0.2053], ["Ga", 0.6667, 0.3333, 0.2053], ["Ga", 0.8333, 0.6667, 0.2053], ["Ga", 0.8333, 0.1667, 0.2053], ["N", 0.1667, 0.6667, 0.2179], ["N", 0.3333, 1.0, 0.2179], ["N", 0.1667, 0.1667, 0.2179], ["N", 0.3333, 0.5, 0.2179], ["N", 0.5, 0.8333, 0.2179], ["N", 0.5, 0.3333, 0.2179], ["N", 0.6667, 0.6667, 0.2179], ["N", 0.8333, 1.0, 0.2179], ["N", 0.6667, 0.1667, 0.2179], ["N", 0.8333, 0.5, 0.2179], ["N", 0.0, 0.8333, 0.2179], ["N", 1.0, 0.3333, 0.2179], ["H", 0.3333, 1.0, 0.2381], ["H", 0.1667, 0.1667, 0.2381], ["H", 0.3333, 0.5, 0.2381], ["H", 0.5, 0.8333, 0.2381], ["H", 0.6667, 0.6667, 0.2381], ["H", 0.6667, 0.1667, 0.2381], ["H", 0.8333, 0.5, 0.2381], ["H", 0.0, 0.8333, 0.2381], ["H", 1.0, 0.3333, 0.2381], ["Nb", 0.8193, 0.7221, 0.6971], ["Sr", 0.623, 0.8093, 0.8196], ["O", 0.6532, 0.1346, 0.9258], ["O", 0.3045, 0.6551, 0.5929], ["O", 0.2919, 0.1116, 0.9649], ["Nb", 0.6096, 0.4865, 0.6074], ["O", 0.0528, 0.2844, 0.74], ["O", 0.9946, 0.9927, 0.9628], ["O", 0.0167, 0.0148, 0.9098], ["Sr", 0.5203, 0.8103, 0.6164], ["O", 0.2984, 0.4011, 0.9027], ["O", 0.8834, 0.7017, 0.8765], ["O", 0.3435, 0.2854, 0.6878], ["Sr", 0.3967, 0.8976, 0.9279], ["Sr", 0.9407, 0.6644, 0.6275], ["O", 0.7815, 0.6122, 0.5897], ["O", 0.7103, 0.525, 0.6981], ["O", 0.8467, 0.1944, 0.9629], ["O", 0.9692, 0.2933, 0.8239], ["Sr", 0.4317, 0.3445, 0.9396], ["O", 0.4458, 0.4877, 0.7379], ["O", 0.2964, 0.5497, 0.7763], ["O", 0.2933, 0.1524, 0.5906], ["Sr", 0.8797, 0.9809, 0.651], ["O", 0.749, 0.4208, 0.849], ["O", 0.209, 0.336, 0.9618], ["O", 0.1483, 0.1797, 0.8602], ["O", 0.7676, 0.0504, 0.7909], ["Sr", 0.8229, 0.3867, 0.6836], ["Nb", 0.2533, 0.7258, 0.8658], ["Sr", 0.0734, 0.5387, 0.8044], ["Sr", 0.0068, 0.0317, 0.7402], ["O", 0.2722, 0.6781, 0.9003], ["Sr", 0.8764, 0.6459, 0.9215], ["O", 0.8958, 0.3336, 0.5817], ["Sr", 0.3083, 0.9158, 0.7463], ["O", 0.9006, 0.4485, 0.7668], ["O", 0.1625, 0.3052, 0.5902], ["Nb", 0.2364, 0.702, 0.6767], ["O", 0.8577, 0.9739, 0.8377], ["Nb", 0.1512, 0.2173, 0.8946], ["O", 0.5049, 0.5434, 0.5884], ["Nb", 0.2334, 0.2373, 0.619], ["O", 0.9979, 0.0576, 0.6934], ["O", 0.4112, 0.7432, 0.8484], ["Nb", 0.9235, 0.1151, 0.8123], ["O", 0.7223, 0.8805, 0.5922], ["Nb", 0.1399, 0.0143, 0.939], ["O", 0.6801, 0.0166, 0.6501], ["Sr", 0.1149, 0.5376, 0.7421], ["Sr", 0.8053, 0.2193, 0.7536], ["O", 0.0598, 0.1111, 0.7916], ["O", 0.1338, 0.7293, 0.7687], ["O", 0.2975, 0.8663, 0.6965], ["O", 0.8818, 0.4232, 0.6398], ["Nb", 0.5566, 0.6933, 0.9452], ["Sr", 0.4935, 0.2952, 0.7209], ["Sr", 0.8909, 0.6587, 0.7709], ["Sr", 0.0505, 0.9246, 0.854], ["O", 0.2449, 0.886, 0.8661], ["O", 0.6235, 0.6182, 0.8449], ["Nb", 0.4618, 0.6416, 0.7561], ["Sr", 0.4941, 0.5161, 0.6706], ["O", 0.6963, 0.8389, 0.9655], ["O", 0.1297, 0.2929, 0.642], ["Sr", 0.7227, 0.2001, 0.6163], ["O", 0.1229, 0.843, 0.9348], ["O", 0.4449, 0.7753, 0.7364], ["O", 0.3899, 0.6823, 0.6703], ["Sr", 0.1941, 0.0294, 0.6831], ["O", 0.8524, 0.4168, 0.9137], ["O", 0.9613, 0.481, 0.9619], ["O", 0.0038, 0.2536, 0.9029], ["O", 0.3765, 0.6582, 0.9591], ["O", 0.6526, 0.3359, 0.9626], ["O", 0.5436, 0.542, 0.9683], ["Sr", 0.1497, 0.4717, 0.9332], ["O", 0.187, 0.7344, 0.6443], ["Sr", 0.1359, 0.3038, 0.6911], ["O", 0.6147, 0.6009, 0.9204], ["Sr", 0.5844, 0.9429, 0.6929], ["O", 0.265, 0.1115, 0.741], ["O", 0.4202, 0.3625, 0.6291], ["Sr", 0.9048, 0.3514, 0.868], ["O", 0.0952, 0.5376, 0.6934], ["O", 0.9051, 0.6961, 0.8194], ["O", 0.6815, 0.5763, 0.6393], ["O", 0.7003, 0.785, 0.6868], ["Nb", 0.7765, 0.2985, 0.9427], ["Sr", 0.1001, 0.4639, 0.6149], ["O", 0.9586, 0.7804, 0.6721], ["Sr", 0.8184, 0.0242, 0.9291], ["O", 0.0912, 0.5785, 0.8518], ["Sr", 0.2862, 0.9523, 0.6126], ["O", 0.349, 0.8796, 0.9747], ["O", 0.6171, 0.7116, 0.7772], ["O", 0.8969, 0.7827, 0.7307], ["O", 0.1556, 0.0596, 0.6362], ["O", 0.6543, 0.1843, 0.7149], ["O", 0.5067, 0.0018, 0.5937], ["Nb", 0.7831, 0.5991, 0.8469], ["O", 0.6188, 0.3286, 0.5931], ["Sr", 0.2447, 0.3015, 0.7667], ["Sr", 0.4812, 0.6164, 0.8819], ["O", 0.5673, 0.8158, 0.9177], ["O", 0.0971, 0.7847, 0.5901], ["O", 0.2714, 0.1489, 0.9135]]}, "definitions": "The barrier for holes is the channel's valence edge less the insulator's, and that for electrons is the insulator's conduction edge less the channel's. By our own rule, the glass's valence edge passes over one filled level for every 20 anions, which in oxides usually puts it 0.2 to 0.7 eV under the highest, and with nitrogen can put it further. Its conduction edge passes over up to as many empty levels that are spread over fewer than ten atoms.", "run_times": ["r²SCAN and HSE06 on the channel's crystal (4 atoms): 11 s on 16 vCPUs (Intel Xeon).", "melt, quench and vibrations of the glass with PET-MAD, 6 runs (98 atoms): 1,514 to 1,613 s each on 4 vCPUs (AMD EPYC).", "r²SCAN relaxation of the glass in the DFT code, 6 runs (98 atoms): 319 to 792 s each on 16 vCPUs (AMD EPYC, Intel Xeon).", "levels of the glass in the DFT code, once with HSE06 and twice with dielectric-dependent PBE0, 6 runs (98 atoms): 214 to 408 s each on 16 vCPUs (AMD EPYC, Intel Xeon).", "melt and quench of the insulator on the channel with PET-MAD, 10 runs (275 atoms): 830 to 1,552 s each on 16 vCPUs (AMD EPYC, Intel Xeon).", "r²SCAN relaxation of the stack in the DFT code, 10 runs (365 atoms): 424 to 785 s each on 16 vCPUs (AMD EPYC, Intel Xeon)."]}